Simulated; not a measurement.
{"formula": "La2IrGa3", "space_group": "Fmmm", "property": "orbital make-up of the electronic states", "method": {"name": "r²SCAN, with Löwdin's projections of the states", "program": "our DFT code", "known_error": "In our tests on 61 crystals, our DFT code and VASP agreed within 0.05 eV on a centre and 1 point on a share nine times in ten, but another choice of orbitals often changes a share by 10 to 60% of itself, and typically moves a centre by 0.1 eV, or by 0.3 for an early metal's d and 0.7 for a metal's p."}, "notes": ["Our DFT code projects the states on free atoms' orbitals, made orthogonal by Löwdin's method, and our own script averages over energy, so counts and shares are approximate.", "A shell's centre is the mean energy of the middle 80% of its filled states, over all its element's atoms, and its marks are the means around their 10% and 90% points. Its count includes its share of the bonds, so a formally empty shell has one too.", "Energies are from the Fermi level, and states are counted down to −12 eV, or −17 for La 5d, Ga 4s and Ga 4p. A shell may have gaps between its marks, so its centre is a mean and needn't be a level. Weight in a distant band can pull a mark far out, and the centre too.", "Densities of states are of both spins, and are converged to about 5%, except beside narrow peaks and in dips. Those at the Fermi level are averaged over about 0.1 eV, so beside a steep edge they take in its tail.", "The rest of the states lies in shells that aren't named, such as most elements' outer s, or in no orbital, as between the atoms. Most metals' empty p shells aren't projected on, so their neighbours' counts and shares take in part of that weight.", "The d shell of La is wide enough to take in part of the neighbours' states, so its weight in the filled states and at the Fermi level can be too high.", "The f shell of La is empty in the free atom, so its count is mixed in from other states, and its weight in the filled states and at the Fermi level depends much on the projection.", "These states are calculated without spin–orbit coupling, which would split Ir 5d."], "values": {"filled_shells": {"La 5d": {"electrons_per_atom": 2.0, "centre_eV": -2.26, "lower_mark_eV": -6.5, "upper_mark_eV": -0.3}, "La 4f": {"electrons_per_atom": 0.2, "centre_eV": -1.46, "lower_mark_eV": -4.1, "upper_mark_eV": -0.2}, "Ir 5d": {"electrons_per_atom": 8.0, "centre_eV": -2.37, "lower_mark_eV": -3.6, "upper_mark_eV": -1.2}, "Ga 4s": {"electrons_per_atom": 1.1, "centre_eV": -6.53, "lower_mark_eV": -8.3, "upper_mark_eV": -2.6}, "Ga 4p": {"electrons_per_atom": 2.2, "centre_eV": -2.37, "lower_mark_eV": -6.4, "upper_mark_eV": -0.4}}, "states_at_the_fermi_level_per_eV_per_atom": 0.66, "mean_states_per_eV_per_atom_in_ranges_from_the_fermi_level": {"−1.5 to 0 eV": 0.64, "−0.3 to 0 eV": 0.68, "0 to 0.3 eV": 0.84, "0 to 1.5 eV": 0.56}, "shares_at_the_fermi_level_percent": {"Ga 4p": 40, "La 5d": 33, "Ir 5d": 15, "La 4f": 5, "Ga 4s": 2, "the rest": 5}, "states_at_the_fermi_level_per_eV_per_atom_of_its_element": {"La 5d": 0.65, "La 4f": 0.1, "Ir 5d": 0.57, "Ga 4s": 0.027, "Ga 4p": 0.53}}, "structure": {"cell": {"a": 8.469, "b": 8.778, "c": 15.019}, "sites": [["La", "8f", 0.25, 0.25, 0.25], ["La", "8g", 0.2298, 0, 0], ["Ir", "8i", 0, 0, 0.1632], ["Ga", "8i", 0, 0, 0.3303], ["Ga", "16m", 0, 0.2471, 0.4153]], "relaxed_in": "r²SCAN", "starting_structure": "a calculated one from the Alexandria database"}, "ground_state": {"method": "r²SCAN", "program": "our DFT code", "energy_above_hull_meV_per_atom": 62, "magnetic_order": "none"}, "notes_on_the_results": {"notes": ["Within 1.5 eV of the Fermi level the density of states, per eV and atom and averaged over about 0.1 eV, is highest (0.92) at +0.30 eV. Within 1.5 eV of the Fermi level it is lowest (0.24) at +1.35 eV."]}, "run_times": {"this_property": ["Our DFT code, r²SCAN single point with density of states (12 atoms, 7×7×7 k-mesh, 12×12×12 k-mesh for the density of states): 63 s on 16 vCPUs (Intel Xeon)."]}}